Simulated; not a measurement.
{"formula": "SrSnSi", "space_group": "C2/m", "property": "band gap", "method": {"name": "HSE06, without phonons or spin–orbit coupling, but for the values that name the coupling", "program": "dft", "known_error": "In our tests HSE06 closed several narrow gaps, of up to 0.3 eV, and an optical one of 0.75 eV. A zero can also be false where the real crystal has a lower symmetry."}, "values": {"band_gap_eV": 0.0, "band_gap_with_spin_orbit_eV": 0.0}, "structure": {"cell": {"a": 13.004, "b": 4.286, "c": 7.397, "beta": 124.26}, "sites": [["Sr", "4i", 0.2374, 0, 0.2525], ["Sn", "4i", 0.4592, 0, 0.1499], ["Si", "4i", 0.0567, 0, 0.4159]], "relaxed_in": "r²SCAN", "starting_structure": "a calculated one from the Alexandria database"}, "ground_state": {"method": "r²SCAN", "program": "dft", "energy_above_hull_meV_per_atom": 68, "band_gap_eV": 0.0, "band_gap_with_spin_orbit_eV": 0.0, "magnetic_order": "none"}, "notes_on_the_results": {"notes": ["The valence and conduction bands overlap, by at least 0.41 eV.", "When HSE06 is made self-consistent with spin–orbit coupling, any gap is still under 0.05 eV."]}, "run_times": {"this_property": ["HSE06 single point with band energies (6 atoms, 108 k-points, bands at 6 k-points): 13 s on 16 vCPUs (AMD EPYC).", "HSE06+SOC single point with band energies (6 atoms, 108 k-points, bands at 3 k-points): 2.2 min on 16 vCPUs (Intel Xeon).", "Together these used 38 vCPU-minutes."]}}